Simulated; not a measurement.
{"formula": "MgAl10O16", "space_group": "R3m", "property": "surface energy and band edges", "of": {"face": "(1 0 -1 1)", "terminations": ["3 O, with O at 0.20 Å beneath it as cut", "3 O, with O at 0.15 Å beneath it as cut"]}, "method": {"name": "r²SCAN on a slab", "program": "dft"}, "notes": ["The cut breaks 13.5 Al–O (1.84 to 1.99 Å) and 1.9 Mg–O (1.92 Å) bonds per nm², for the two new faces together.", "The slab's two sides differ, so its energy and stress are their means, and any pair of numbers is in the order of the terminations.", "The slab is bare and stoichiometric. A learned potential (PET-OMat) chose its cut.", "The remaining notes are on the crystal's structure and ground state.", "The gap in r²SCAN is typically 20 to 30% too narrow, by our tests."], "caution": "Some of these results are doubtful; see the notes after them.", "structure": {"cell": {"a": 5.659, "c": 27.115}, "sites": [["Mg", "3a", 0, 0, 0.0002], ["Al", "3a", 0, 0, 0.1186], ["Al", "3a", 0, 0, 0.3121], ["Al", "3a", 0, 0, 0.5], ["Al", "3a", 0, 0, 0.6207], ["Al", "9b", 0.1613, 0.8387, 0.8894], ["Al", "9b", 0.168, 0.832, 0.3964], ["O", "3a", 0, 0, 0.1873], ["O", "3a", 0, 0, 0.4343], ["O", "3a", 0, 0, 0.6873], ["O", "3a", 0, 0, 0.9275], ["O", "9b", 0.1542, 0.8458, 0.2675], ["O", "9b", 0.1654, 0.8346, 0.7625], ["O", "9b", 0.1659, 0.8341, 0.5236], ["O", "9b", 0.1871, 0.8129, 0.0214]], "relaxed_in": "r²SCAN", "starting_structure": "a calculated one from the Materials Project", "slab": {"atoms": 135, "thickness_A": 24.1, "surface_cell": {"a": 5.66, "b": 9.61, "gamma": 107.1}}}, "values": {"mean_surface_energy_J_per_m2": null, "ionisation_energy_eV": null, "electron_affinity_eV": null}, "ground_state": {"method": "r²SCAN", "program": "dft", "energy_above_hull_meV_per_atom": 30, "magnetic_order": "none"}, "notes_on_the_results": {"notes": ["As cut, the slab has an electric field inside, from a polar cut or from charge that passes between its sides, and it wasn't relaxed. Another termination of this face needn't have one. Such a field tilts a slab's levels, and makes its energy depend on its thickness. So its figures are unreliable, and none is given as a value."], "on_the_method": {"known_error": "None applies, since it gives no value."}}, "run_times": {"this_property": ["The learned potential PET-OMat, first guess at the structure, which DFT may not use (27 atoms): 8 s on 4 vCPUs (Intel Xeon).", "The learned potential PET-OMat, screening and relaxations of candidate slabs, 6 runs: from 1.8 min (at most 128 atoms, 1 face) to 10 min (at most 128 atoms, 9 faces) on 16 vCPUs, summing to 27 min.", "r²SCAN single point, 19 runs: from 21 s (81 atoms, 16 k-points, cell with vacuum) to 9.4 min (162 atoms, 40 k-points, cell with vacuum) on 16 vCPUs (AMD EPYC), summing to 47 min.", "r²SCAN single point, 5 runs (27 atoms): from 11 s (48 k-points) to 41 s (64 k-points) on 4 vCPUs, summing to 2.2 min.", "r²SCAN relaxation in a fixed cell, 2 runs (4 k-points, cell with vacuum): 45 s (108 atoms, 6 steps) and 2.1 min (162 atoms, 11 steps) on 16 vCPUs (AMD EPYC).", "r²SCAN single point with band energies (162 atoms, 9 k-points, bands at 14 k-points, cell with vacuum): 3.1 min on 16 vCPUs (AMD EPYC).", "r²SCAN single point with band energies, 2 runs (27 atoms, bands at 1 k-point): 8 s (25 k-points) and 8 s (32 k-points) on 4 vCPUs (AMD EPYC).", "HSE06 single point with band energies (27 atoms, 25 k-points, bands at 1 k-point): 18 s on 16 vCPUs (AMD EPYC).", "HSE06 single point (108 atoms, 4 k-points, cell with vacuum): 1.8 h on 16 vCPUs (Intel Xeon).", "Together these used 51 vCPU-hours.", "These runs were for 7 cuts of its faces together."]}}